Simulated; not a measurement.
{"formula": "SrMn3Br8", "space_group": "R-3m", "property": "Bader charges", "method": {"name": "r²SCAN+U+rVV10 (U = 1.7 eV on Mn), with Bader's analysis of the density", "program": "our DFT code", "known_error": "In our tests on over 100 crystals, our DFT code's and VASP's mean charges of an element differed by 0.01 e in the median, and by about 0.3 e at most, in perchlorates, where our DFT code's match a calculation with all the electrons."}, "notes": ["A Bader charge is not an oxidation state: in a salt it's usually smaller, and in an alloy it also counts how the atoms share the space.", "Our own script averages the atoms' charges, and gives any maximum of the density on a bond between two like atoms of a non-metal or metalloid to those atoms.", "The remaining notes are on the crystal's structure and ground state.", "In our tests on five chlorides and bromides, the gap in r²SCAN with a U was up to 1.5 eV too narrow.", "r²SCAN+U+rVV10 can choose the wrong magnetic order, or give one to a crystal that really has none."], "structure": {"cell": {"a": 8.063, "c": 18.76}, "sites": [["Sr", "3a", 0, 0, 0], ["Mn", "9e", 0.5, 0, 0], ["Br", "6c", 0, 0, 0.2533], ["Br", "18h", 0.152, 0.848, 0.5846]], "relaxed_in": "r²SCAN+U+rVV10 (U = 1.7 eV on Mn)", "starting_structure": "a calculated one from the Alexandria database"}, "values": {"mean_charges_e": {"Sr": 1.56, "Mn": 1.36, "Br": -0.7}, "mean_basin_volumes_Å3": {"Sr": 18.3, "Mn": 12.7, "Br": 36.6}}, "ground_state": {"method": "r²SCAN+U+rVV10", "program": "our DFT code", "energy_above_hull_meV_per_atom": 50, "magnetic_order": "antiferromagnetic"}, "notes_on_the_results": {"notes": ["The remaining notes are on the crystal's structure and ground state.", "The crystal's relaxation began in space group C2/m with 12 atoms in the primitive cell, and ended within 0.03 Å of the higher symmetry of space group R-3m."]}, "run_times": {"this_property": ["Our DFT code, r²SCAN+U+rVV10 single point with Bader charges (24 atoms, 60 k-points, spin-polarised): 73 s on 16 vCPUs (Intel Xeon)."]}}